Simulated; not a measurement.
{"property": "XPS core-level shifts at a defect", "host": "rock-salt MgO", "formula": "MgO", "space_group": "Fm-3m", "defect": "B on a site of Mg next to Li on a site of Mg", "symbol": "B_Mg–Li_Mg(0)", "charge": 0, "series": ["Core-level shifts of B in rock-salt MgO", "Core-level shifts of Li in rock-salt MgO", "Core-level shifts of the host's atoms around a guest on a site of Mg next to Li on a site of Mg in rock-salt MgO"], "method": "Every value is calculated by DFT, and not measured, in the plane-wave PAW program VASP 6.6.1. The cell has 160 sites, on a lattice from r²SCAN in our DFT code, with one mean-value k-point, a cutoff of 410 eV and the PAW files B_GW, Li_GW, Mg_GW and O. The start is the lowest state of this charge in an earlier search of many sites, shapes and spins, in r²SCAN and HSE06. Its relaxation is in the meta-GGA r²SCAN, as a closed shell. That state's bonds, charges and core levels are used to choose at most three atoms, within 5.5 Å of the defect. On that structure, r²SCAN, the screened hybrid HSE06 and the GGA PBEsol give each one's binding energy as the difference of two total energies (ΔSCF), without and with a whole core hole. Its electron leaves the cell, the valence electrons relax, and the atoms and the other core electrons are held. The hole has no spin, and there is no spin–orbit coupling. Such an energy holds a constant of the PAW file, so only its shift is given, from a reference in the same supercell. Our own code aligns each cell with the perfect one by its far atoms' core levels, and takes out the potential of a charged defect's images, as Kumagai and Oba's point charges (Phys. Rev. B 89, 195205) in the crystal's calculated static permittivity. Bader charges are from critic2, with the smooth valence density summed in the whole density's basins, so they can differ from all-electron ones. The warm-ups start from neutral atoms' density, which in a charged cell draws a harmless warning from VASP's mixer (BRMIX).", "definitions": "A positive shift is to a higher binding energy. It's that between two peaks of one sample, with one Fermi level, in the limit of few defects. A defect that moves the Fermi level also moves all the peaks together, which isn't counted. A charged defect's own potential is counted, with no screening by free carriers or by a nearby defect of the other sign. The initial-state part is from the Kohn–Sham core level in the ground state, and the screening part is the rest, which is negative where the electrons screen the hole better than at the reference. The final state is the one that an SCF with a closed shell reached, and there are no satellites, widths or intensities. Few atoms lie beside a dilute defect, so a shift doesn't show that its peak could be seen. A small v is a vacancy.", "lab_check": "This method missed its lab check, whose mark was a mean miss of 25%. On 36 shifts of a host's atom with one or two known bonds changed, r²SCAN's mean miss was 0.63 eV, or 56% of the measured shifts' mean size (59% in HSE06 and 52% in PBEsol). Of the 34 that were measured at 0.3 eV or more, it gave 33 the right sign and 1 almost no shift, but it gave the smaller shift of Si–H in silicon the wrong sign. All are lines of O, C, Si, Ge or As, so no metal's line was checked, and none was measured at a lone defect in a bulk crystal. They are of the same bond at a surface, at an interface or in a film, where its strain, screening and charge differ. Our shift was too large in 13 of the 14 where our defect was charged (mostly O–H), and too small in 15 of the 22 where it was neutral. On 6 shifts between two forms of a guest, mostly in heavily doped or implanted samples, r²SCAN's mean miss was 2.55 eV (89%), with every sign right. Most of that miss is from two shifts in SiO₂ between forms of opposite charge, which it made about 2.5 times too large.", "known_error": "In our tests in r²SCAN, a cell about twice as large moved 35 shifts at 16 charged defects by a mean 0.02 eV (1.5% of their mean size) and at most 0.08, and 12 shifts at 6 neutral ones by a mean 0.04 eV (6%) and at most 0.15, at a deep defect in silicon. A cutoff of 600 eV with harder PAW files for the light elements moved 20 shifts by a mean 0.01 eV (0.7%). Like atoms' core levels in the perfect cells differ by up to 0.04 eV, and mostly by under 0.01, so a shift of under 0.1 eV means little. Searching 61 defects again, with three times the random moves, found a lower state at 7 of their 183 stable charges (4%).", "notes": ["In our test on one pair of gas molecules, the frozen core of this PAW file for B made the B 1s shift 7% larger than all-electron ΔSCF's in PySCF."], "lines": [{"line": "B 1s", "atom": "B1", "which": "the defect's own B", "neighbours_in_r²SCAN": "3 O at 1.40 to 1.43 Å, 2 Mg at 2.41 Å and 1 Li at 2.43 Å", "Bader_charge_in_r²SCAN_e": 2.34, "against": "the line of B_Mg(+1) in the same crystal", "shift_eV": {"r²SCAN": -0.64, "HSE06": -0.66, "PBEsol": -0.61}, "agreement_between_methods": "The three methods agree on the sign. They span 0.05 eV, or 8% of their mean size.", "parts_in_r²SCAN_eV": {"initial_state": -0.68, "screening": 0.04}, "alignment_and_images_included_in_r²SCAN_eV": -0.41, "reference_sites_in_r²SCAN": [{"neighbours": "3 O at 1.41 Å and 3 Mg at 2.44 Å", "Bader_charge_e": 2.34}]}, {"line": "Li 1s", "atom": "Li2", "which": "the defect's own Li", "neighbours_in_r²SCAN": "6 O at 2.00 to 2.24 Å and 1 B at 2.43 Å", "Bader_charge_in_r²SCAN_e": 0.86, "against": "the line of Li_Mg(-1) in the same crystal", "shift_eV": {"r²SCAN": 0.64, "HSE06": 0.62, "PBEsol": 0.62}, "agreement_between_methods": "The three methods agree on the sign. They span 0.02 eV, or 3% of their mean size.", "parts_in_r²SCAN_eV": {"initial_state": 0.69, "screening": -0.05}, "alignment_and_images_included_in_r²SCAN_eV": 0.35, "reference_sites_in_r²SCAN": [{"neighbours": "6 O at 2.16 Å", "Bader_charge_e": 0.86}]}, {"line": "O 1s", "atom": "O3", "which": "the O whose bonds the defect changes most, or one of several such, which is on or near a site of its own, 1.4 Å from the nearest part of the defect", "neighbours_in_r²SCAN": "1 B at 1.40 Å, 4 Mg at 2.17 to 2.47 Å and 1 Li at 2.23 Å", "Bader_charge_in_r²SCAN_e": -1.66, "against": "the line of O in the perfect crystal", "shift_eV": {"r²SCAN": 1.67, "HSE06": 1.68, "PBEsol": 1.57}, "agreement_between_methods": "The three methods agree on the sign. They span 0.11 eV, or 7% of their mean size.", "parts_in_r²SCAN_eV": {"initial_state": 1.5, "screening": 0.17}, "alignment_and_images_included_in_r²SCAN_eV": -0.07, "reference_sites_in_r²SCAN": [{"neighbours": "6 Mg at 2.10 Å", "Bader_charge_e": -1.67}]}], "structure_in_r²SCAN": {"shape": "One B lies 0.96 Å from a 6-fold site of Mg, with 3 O at 1.40 to 1.43 Å, 2 Mg at 2.41 Å and 1 Li at 2.43 Å. One Li lies on a 6-fold site of Mg, with 6 O at 2.00 to 2.24 Å and 1 B at 2.43 Å. Those two atoms are 2.43 Å apart.", "largest_force_eV_per_Å": 0.02, "triplet_above_the_closed_shell_at_this_structure_and_k_point_eV": 6.0, "nearest_and_most_shifted_atoms": {"columns": "atom, x, y and z (Å from the defect's middle), Bader charge (e), and initial-state shift (eV; B 1s, Li 1s, Mg 2p and O 1s) from its own site in the perfect crystal, or for one of the defect's own atoms from its reference", "rows": ["B1 -0.835 0.836 0.277 +2.34 -0.68", "Li2 0.835 -0.836 -0.277 +0.86 +0.69", "O3 -1.350 -0.384 -0.164 -1.66 +1.50", "O4 0.386 1.352 -0.163 -1.66 +1.50", "O5 -1.307 1.308 1.546 -1.67 +1.67", "O6 2.831 -0.677 -0.227 -1.66 -0.22", "O7 0.678 -2.833 -0.230 -1.66 -0.22", "O8 0.683 -0.687 -2.382 -1.66 -0.36", "O9 0.682 -0.682 1.944 -1.65 -0.23", "Mg10 0.788 1.401 1.966 +1.66 +0.37", "Mg11 -1.399 -0.789 1.967 +1.66 +0.37", "Mg12 2.780 -2.779 -0.229 +1.67 -0.04", "Mg13 2.756 -0.687 -2.315 +1.67 -0.11", "Mg14 0.688 -2.761 -2.321 +1.67 -0.09", "O15 -1.415 1.418 -2.469 -1.64 -0.80", "Mg16 2.775 -0.706 1.855 +1.67 -0.04", "O17 -1.417 3.660 -0.232 -1.64 -0.77", "O18 -3.659 1.420 -0.233 -1.64 -0.77", "Mg19 -1.372 -2.857 -0.234 +1.67 +0.39", "Mg20 -1.410 1.412 4.077 +1.67 +0.47"]}, "references": {"B_Mg(+1)": "One B lies 0.91 Å from a 6-fold site of Mg, with 3 O at 1.41 Å and 3 Mg at 2.44 Å.", "Li_Mg(-1)": "One Li lies on a 6-fold site of Mg, with 6 O at 2.16 Å."}, "primitive_cell_Å": ["2.1019 -2.1019 0.0000", "-2.1019 0.0000 -2.1019", "2.1019 2.1019 0.0000"], "supercell_matrix": [[1, 4, 5], [-1, -2, 3], [3, -2, -1]], "nearest_image_Å": 12.6}, "run_times": ["r²SCAN relaxation in VASP, with core levels and a triplet's single point, 3 runs (160 atoms): 426 to 574 s each on 16 vCPUs (AMD EPYC).", "r²SCAN relaxation of the perfect cell in VASP, with core levels and Bader charges (160 atoms): 262 s on 16 vCPUs (AMD EPYC).", "r²SCAN single point in VASP, and its Bader charges in critic2, 4 runs (160 atoms): 145 to 300 s each on 16 vCPUs (AMD EPYC, Intel Xeon).", "r²SCAN single points without a core hole and with each, in VASP, from a semilocal warm-up, 4 runs (160 atoms): 268 to 557 s each on 16 vCPUs (AMD EPYC, Intel Xeon).", "HSE06 single point without a core hole, in VASP, from a semilocal warm-up, 4 runs (160 atoms): 440 to 763 s each on 16 vCPUs (AMD EPYC).", "HSE06 single point with a core hole, in VASP, from a semilocal warm-up, 6 runs (160 atoms): 473 to 735 s each on 16 vCPUs (AMD EPYC, Intel Xeon).", "PBEsol single points without a core hole and with each, in VASP, from a semilocal warm-up, 4 runs (160 atoms): 109 to 238 s each on 16 vCPUs (AMD EPYC, Intel Xeon).", "PBEsol single point without a core hole, in VASP, from a semilocal warm-up (160 atoms): 59 s on 16 vCPUs (AMD EPYC)."]}